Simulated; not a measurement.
{"material": "amorphous SiO₂/largely crystalline HfO₂ with an oxide layer of 75% Ti and 25% Nb", "family": "dipole layers between amorphous silica and largely crystalline hafnia", "design": {"dopant": "Ti", "codopant": "Nb", "share": 25}, "added_cations_1e14_per_cm2": {"Nb": 1.81, "Ti": 5.44}, "method": "Learned potentials made this structure. NEP89 quenched the two films, and PET-MAD relaxed them, and then, with every mass set to 25 u, melted the middle of the stack at 5000 K, held it at 3200 K for 4.5 ps, cooled it to 1400 K in 9 ps and then to 100 K, and relaxed it. r²SCAN at 500 eV (PAW, Γ point, dipole correction) then relaxed it for up to 12 steps, towards 0.12 eV/Å. Atoms tagged 0 stayed where the potentials put them, and those tagged 2 moved as one body. The undoped stacks' and crystalline oxides' values were calculated beforehand in the DFT code, with the same PAW files. A threshold shift is the vacuum step of a blank, which is the same stack with a layer of HfO₂, less this stack's.", "check_against_measurements": "This method missed its check: for six elements, differences between mean shifts were 0.32 V off, where 0.25 was allowed and predicting no change gives 0.44. That supports a large change's direction, and not its size. The other quantities are unchecked. No measured shift was compared for Nb. Measured with Ti alone, in other stacks: about +0.25 V for 1 nm of its oxide (Maeng et al., Applied Physics Letters 96, 082905, 2010).", "limits": "There is no silicon channel, gate metal or fixed charge, and the layer was put at the interface by hand. The potentials have no explicit long-range electrostatics. PET-MAD's energies favour large dipoles more than r²SCAN's do, so it probably exaggerates differences between layers. The slab's free faces can set its gap. The melt's height is fixed by an assumed volume for each oxide, which the added thickness mostly repeats.", "note": "This is one small glass. Its step scatters from glass to glass by 0.6 to 1.2 V, depending on the layer, so only the mean of many is a prediction. A state's shares are as the DFT code divides it among the atoms, and another division would give other shares.", "zero_of_the_shifts": "The blank only adds HfO₂ to HfO₂, which should shift nothing, yet its vacuum step lies 0.26 ± 0.05 V from that of the stack with no layer, for an unknown cause. So the zero of these shifts is unsure by about that much, and those from the blank were mostly more negative than the measured ones. This layer's mean shift is negative from the blank and positive from the stack with no layer, so the calculation doesn't show which way it moves a threshold.", "threshold_shift_of_all_cells_V": {"mean": -0.107, "standard_error": 0.066, "cells": 125, "mean_from_the_stack_with_no_layer": 0.155}, "r2SCAN": {"vacuum_step_hafnia_less_silica_eV": -1.581, "slab_gap_eV": 3.206, "highest_filled_state_shares": {"Si": 0.0, "O": 0.95, "Hf": 0.03, "Ti": 0.01, "Nb": 0.01}, "lowest_empty_state_shares": {"Si": 0.0, "O": 0.19, "Hf": 0.03, "Ti": 0.78, "Nb": 0.0}, "threshold_shift_V": 0.334, "largest_force_left_eV_per_angstrom": 0.098, "dopants": {"Nb": {"effective_coordination_number": 5.03, "oxygen_bond_angstrom": 1.923, "share_of_its_oxygens_on_Si": 0.3, "share_of_its_oxygens_on_Hf": 0.4}, "Ti": {"effective_coordination_number": 4.21, "oxygen_bond_angstrom": 1.869, "share_of_its_oxygens_on_Si": 0.52, "share_of_its_oxygens_on_Hf": 0.35}}, "Si_O_Si_bridges": 41, "oxygens_on_one_Si": 14, "O_O_bonds": 0}, "structure_from_the_learned_potentials": {"cell_angstrom": [10.5, 10.5, 29.0], "elements": "Si O O O O O O Si O Si O O Si O Si Si O O O O O O O Si O Si Si Si O Si O O Si O Si O O O Si Si O O O O O O Si Si O O O O O O Si Si O O O O O Si Si O O O O Si O Si O Si Hf O O Hf O O Hf Hf Hf O O Hf O O Hf O O O O O O Hf Hf O O Hf O O O O O O O O Hf O O Hf O O Hf Hf O O Hf O O O O O O Hf O Hf O O O Hf O O O Hf Hf Hf Hf O O O O O Hf Hf Ti O O O O O O O O Ti O O Nb Nb O O O O Ti Ti O Ti O Ti O", "tags": "1110101010101110100110010101011000111110100101100001110011010011010000012111122211122211212122121112111211122212212212112221211112122121212122221111111111111111111111111", "positions_angstrom": [[7.053, 4.359, 11.824], [3.699, 10.169, 10.384], [9.711, 6.874, 14.304], [4.388, 4.452, 6.082], [10.244, 8.644, 12.297], [7.135, 4.186, 6.015], [9.744, 2.174, 11.396], [8.097, 5.47, 6.391], [8.355, 0.047, 10.664], [2.338, 1.19, 5.827], [5.971, 1.267, 9.815], [5.652, 2.505, 7.46], [5.732, 7.625, 9.623], [7.081, 6.733, 9.702], [9.403, 5.614, 13.175], [0.326, 8.301, 8.452], [9.844, 6.197, 11.708], [5.387, 7.601, 8.06], [7.51, 8.94, 6.994], [7.94, 8.066, 11.672], [2.326, 8.547, 11.924], [2.685, 3.723, 7.795], [7.8, 0.941, 7.584], [0.797, 1.974, 11.036], [9.202, 10.196, 5.438], [4.232, 1.871, 13.502], [0.176, 9.542, 5.77], [9.917, 8.564, 13.893], [9.549, 5.746, 5.69], [4.433, 1.121, 10.428], [1.828, 6.067, 14.004], [5.148, 8.707, 5.798], [6.307, 1.23, 8.232], [0.181, 9.492, 7.384], [2.196, 9.603, 10.68], [2.978, 5.177, 11.692], [9.725, 7.994, 9.638], [4.494, 6.95, 10.397], [7.335, 5.276, 9.087], [5.132, 10.328, 6.055], [5.586, 4.992, 11.756], [1.743, 5.409, 5.855], [5.978, 4.854, 8.296], [0.822, 9.027, 14.544], [0.517, 6.892, 7.662], [3.54, 2.056, 9.479], [4.365, 6.025, 11.713], [0.481, 6.482, 6.088], [0.49, 7.967, 5.302], [2.345, 2.781, 5.369], [3.814, 0.568, 5.509], [6.101, 9.066, 10.245], [1.604, 8.812, 9.377], [2.009, 7.323, 16.428], [2.765, 4.144, 6.224], [6.256, 7.944, 6.73], [7.756, 4.385, 10.347], [4.283, 6.969, 13.034], [8.501, 5.274, 7.966], [4.504, 1.694, 11.917], [6.557, 0.323, 5.392], [7.849, 10.387, 6.323], [7.287, 9.499, 11.261], [1.29, 0.414, 11.077], [1.267, 0.123, 5.197], [1.0, 2.51, 9.512], [5.297, 0.058, 7.68], [2.272, 2.344, 8.54], [1.971, 1.234, 7.41], [5.749, 4.013, 6.906], [7.004, 6.656, 6.111], [9.46, 7.716, 11.213], [9.942, 2.164, 23.368], [1.614, 0.413, 20.105], [4.632, 7.51, 19.571], [0.484, 5.673, 19.578], [9.794, 3.981, 19.34], [3.544, 3.912, 23.794], [2.101, 7.411, 22.272], [4.692, 5.661, 23.36], [8.476, 7.443, 18.546], [7.093, 0.387, 20.032], [9.672, 9.23, 18.348], [9.94, 5.663, 23.376], [5.942, 5.662, 21.775], [5.984, 0.41, 23.742], [0.558, 2.274, 19.71], [4.549, 7.649, 16.736], [8.792, 7.414, 23.803], [1.862, 7.248, 20.018], [8.795, 0.42, 23.802], [9.654, 1.249, 18.976], [8.793, 3.912, 23.798], [4.69, 9.158, 23.366], [8.164, 0.282, 18.194], [0.691, 9.156, 21.791], [5.504, 1.366, 14.403], [5.804, 5.65, 19.637], [4.406, 5.429, 18.113], [0.735, 3.914, 23.74], [7.814, 0.663, 16.289], [9.954, 6.311, 17.596], [7.101, 3.93, 20.115], [3.219, 9.16, 21.978], [7.118, 7.351, 20.146], [1.902, 2.236, 18.255], [0.719, 9.01, 19.642], [8.471, 2.164, 21.978], [0.735, 0.413, 23.741], [7.357, 7.413, 22.269], [4.409, 2.265, 18.164], [3.543, 7.411, 23.793], [9.942, 9.162, 23.378], [5.695, 9.217, 19.634], [8.47, 9.165, 21.991], [3.216, 5.661, 21.977], [3.117, 7.123, 18.117], [0.698, 2.162, 21.785], [1.808, 4.005, 20.175], [4.58, 3.912, 20.11], [0.69, 5.666, 21.789], [3.222, 2.16, 21.984], [5.984, 3.918, 23.741], [0.748, 6.001, 15.973], [3.544, 0.409, 23.797], [5.769, 2.193, 19.698], [4.489, 0.438, 20.058], [6.144, 9.28, 15.146], [9.838, 7.318, 20.015], [7.358, 0.414, 22.274], [1.843, 5.404, 18.055], [8.469, 5.664, 21.988], [5.983, 7.408, 23.737], [3.158, 0.554, 18.474], [7.355, 3.914, 22.269], [3.234, 3.859, 18.623], [4.69, 2.161, 23.373], [2.871, 0.996, 13.774], [5.944, 2.168, 21.79], [8.562, 1.541, 13.814], [0.734, 7.413, 23.75], [5.945, 9.157, 21.784], [2.106, 3.911, 22.268], [2.107, 0.41, 22.27], [8.204, 1.461, 11.962], [2.336, 9.116, 18.447], [7.162, 8.951, 18.169], [7.858, 5.176, 12.987], [10.204, 4.336, 13.762], [4.909, 10.046, 17.83], [3.342, 9.056, 14.556], [0.52, 1.374, 15.281], [7.23, 2.302, 18.236], [8.231, 3.86, 18.252], [9.051, 3.506, 16.596], [1.123, 4.016, 15.824], [7.273, 0.314, 14.563], [4.576, 9.3, 16.044], [3.693, 3.42, 13.78], [8.642, 9.362, 14.382], [1.559, 2.921, 12.126], [6.851, 10.406, 12.552], [1.848, 0.14, 14.95], [10.229, 3.025, 15.261], [7.383, 5.575, 18.201], [2.246, 4.298, 13.084], [2.966, 0.214, 16.4], [2.699, 7.728, 13.492], [6.988, 2.79, 12.098]]}, "structure_after_r2SCAN": {"cell_angstrom": [10.5, 10.5, 29.0], "elements": "Si O O O O O O Si O Si O O Si O Si Si O O O O O O O Si O Si Si Si O Si O O Si O Si O O O Si Si O O O O O O Si Si O O O O O O Si Si O O O O O Si Si O O O O Si O Si O Si Hf O O Hf O O Hf Hf Hf O O Hf O O Hf O O O O O O Hf Hf O O Hf O O O O O O O O Hf O O Hf O O Hf Hf O O Hf O O O O O O Hf O Hf O O O Hf O O O Hf Hf Hf Hf O O O O O Hf Hf Ti O O O O O O O O Ti O O Nb Nb O O O O Ti Ti O Ti O Ti O", "tags": "1110101010101110100110010101011000111110100101100001110011010011010000012111122211122211212122121112111211122212212212112221211112122121212122221111111111111111111111111", "positions_angstrom": [[6.99, 4.208, 11.72], [3.708, 10.122, 10.292], [9.635, 6.754, 14.194], [4.388, 4.452, 6.082], [10.364, 8.42, 12.184], [7.135, 4.186, 6.015], [9.753, 2.064, 11.353], [8.097, 5.47, 6.391], [8.331, -0.041, 10.615], [2.338, 1.19, 5.827], [5.986, 1.231, 9.81], [5.652, 2.505, 7.46], [5.689, 7.51, 9.631], [7.054, 6.638, 9.755], [9.213, 5.505, 13.12], [0.326, 8.301, 8.452], [9.737, 6.01, 11.642], [5.387, 7.601, 8.06], [7.51, 8.94, 6.994], [7.99, 7.988, 11.665], [2.42, 8.432, 11.83], [2.685, 3.723, 7.795], [7.8, 0.941, 7.584], [0.82, 1.859, 11.054], [9.202, 10.196, 5.438], [4.379, 1.694, 13.507], [0.176, 9.542, 5.77], [10.009, 8.367, 13.775], [9.549, 5.746, 5.69], [4.443, 1.068, 10.393], [1.714, 5.789, 13.748], [5.148, 8.707, 5.798], [6.307, 1.23, 8.232], [0.181, 9.492, 7.384], [2.238, 9.525, 10.639], [2.93, 4.816, 11.578], [9.707, 7.933, 9.596], [4.433, 6.769, 10.321], [7.343, 5.213, 9.085], [5.132, 10.328, 6.055], [5.496, 4.708, 11.521], [1.743, 5.409, 5.855], [5.978, 4.854, 8.296], [0.961, 8.688, 14.414], [0.517, 6.892, 7.662], [3.546, 2.042, 9.485], [4.267, 5.73, 11.556], [0.481, 6.482, 6.088], [0.49, 7.967, 5.302], [2.345, 2.781, 5.369], [3.814, 0.568, 5.509], [6.053, 8.932, 10.316], [1.616, 8.764, 9.347], [1.987, 6.672, 16.226], [2.765, 4.144, 6.224], [6.256, 7.944, 6.73], [7.755, 4.225, 10.275], [4.188, 6.606, 12.926], [8.501, 5.274, 7.966], [4.566, 1.532, 11.912], [6.557, 0.323, 5.392], [7.849, 10.387, 6.323], [7.3, 9.387, 11.238], [1.309, 0.305, 11.086], [1.267, 0.123, 5.197], [1.039, 2.479, 9.569], [5.297, 0.058, 7.68], [2.272, 2.344, 8.54], [1.971, 1.234, 7.41], [5.749, 4.013, 6.906], [7.004, 6.656, 6.111], [9.464, 7.556, 11.147], [10.065, 1.51, 23.188], [1.809, -0.241, 19.953], [4.743, 6.867, 19.322], [0.63, 5.016, 19.388], [9.93, 3.29, 19.188], [3.667, 3.258, 23.614], [2.225, 6.757, 22.092], [4.816, 5.007, 23.18], [8.614, 6.78, 18.364], [7.224, -0.272, 19.86], [9.82, 8.525, 18.094], [10.063, 5.009, 23.196], [6.065, 5.008, 21.596], [6.107, -0.243, 23.562], [0.69, 1.614, 19.548], [4.595, 7.059, 16.415], [8.916, 6.76, 23.623], [1.975, 6.607, 19.805], [8.919, -0.234, 23.622], [9.83, 0.381, 19.074], [8.916, 3.258, 23.618], [4.814, 8.504, 23.186], [8.346, -0.404, 18.087], [0.815, 8.502, 21.611], [5.676, 1.22, 14.391], [5.897, 5.03, 19.444], [4.525, 4.793, 17.901], [0.858, 3.26, 23.561], [7.997, 0.207, 16.238], [10.032, 5.613, 17.405], [7.24, 3.315, 19.945], [3.343, 8.506, 21.798], [7.228, 6.712, 19.965], [2.024, 1.584, 18.089], [0.842, 8.379, 19.443], [8.594, 1.51, 21.799], [0.859, -0.241, 23.561], [7.48, 6.759, 22.089], [4.559, 1.607, 18.009], [3.667, 6.757, 23.613], [10.066, 8.508, 23.198], [5.828, 8.546, 19.459], [8.593, 8.511, 21.812], [3.339, 5.008, 21.797], [3.193, 6.464, 17.832], [0.822, 1.508, 21.605], [1.95, 3.349, 20.004], [4.719, 3.282, 19.918], [0.813, 5.012, 21.609], [3.346, 1.506, 21.804], [6.108, 3.264, 23.561], [0.665, 5.426, 15.617], [3.668, -0.245, 23.617], [5.912, 1.548, 19.528], [4.648, -0.206, 19.918], [6.247, 9.02, 15.008], [9.961, 6.66, 19.826], [7.481, -0.24, 22.094], [1.971, 4.723, 17.885], [8.592, 5.01, 21.808], [6.107, 6.754, 23.557], [3.295, -0.09, 18.371], [7.478, 3.26, 22.089], [3.368, 3.216, 18.436], [4.814, 1.507, 23.193], [3.064, 0.774, 13.82], [6.068, 1.514, 21.61], [8.681, 1.458, 13.837], [0.857, 6.76, 23.57], [6.068, 8.503, 21.604], [2.229, 3.257, 22.088], [2.23, -0.244, 22.09], [8.246, 1.343, 11.945], [2.438, 8.478, 18.239], [7.302, 8.316, 17.99], [7.657, 5.159, 12.856], [9.831, 4.279, 13.951], [5.014, 9.372, 17.697], [3.439, 8.715, 14.378], [0.597, 0.92, 15.162], [7.447, 1.671, 18.137], [8.362, 3.256, 18.132], [9.289, 2.907, 16.472], [1.286, 3.553, 15.202], [7.35, 0.098, 14.532], [4.667, 8.767, 15.876], [3.88, 3.241, 13.781], [8.798, 9.276, 14.2], [1.489, 2.679, 12.297], [6.917, 10.289, 12.549], [2.007, -0.21, 14.855], [10.176, 2.499, 14.964], [7.472, 4.933, 18.026], [2.353, 4.027, 13.141], [3.11, -0.315, 16.303], [2.638, 7.465, 13.338], [7.033, 2.66, 12.111]]}, "run_times": ["melt and quench of 2 cells with the learned potential PET-MAD, 64 runs (169 atoms): 2,472 to 5,498 s each on 4 vCPUs (AMD EPYC, Intel Xeon).", "r²SCAN relaxation, 127 runs (169 atoms): 113 to 826 s each on 16 vCPUs (AMD EPYC, Intel Xeon).", "HSE06 single point, 4 runs (169 atoms): 507 to 950 s each on 16 vCPUs (AMD EPYC, Intel Xeon)."]}